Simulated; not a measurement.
{"formula": "Ge3Si", "space_group": "P-4m2", "property": "pair of antisites", "of": {"defect": "Ge and Si on each other's sites", "charge": 0}, "method": {"name": "r²SCAN supercell, relaxed in a fixed cell", "program": "dft", "known_error": "It wasn't checked against measurement; in seven tests a larger cell changed it by up to 0.34 eV, and may change it by more where the two atoms aren't neighbours or leave their sites."}, "notes": ["Two nearby atoms of unlike elements, from among Ge and Si, were exchanged in a supercell of 64 atoms that repeats every 11.2 Å, and all atoms were relaxed in the fixed cell.", "Only the neutral defect was calculated, though in a crystal with a gap a charged one may cost less.", "An element's sites are numbered in the order in which the structure lists them."], "values": {"energy_to_exchange_two_nearby_atoms_eV": -0.02}, "structure": {"cell": {"a": 3.967, "c": 5.604}, "sites": [["Ge", "1a", 0, 0, 0], ["Ge", "2g", 0, 0.5, 0.2557], ["Si", "1c", 0.5, 0.5, 0.5]], "relaxed_in": "r²SCAN", "starting_structure": "an ordered model of a disordered alloy, made by putting other elements into a structure from the Materials Project or the Crystallography Open Database and relaxing it with the learned potential PET-OMat"}, "ground_state": {"method": "r²SCAN", "program": "dft", "energy_above_hull_meV_per_atom": 8, "magnetic_order": "none"}, "notes_on_the_results": {"notes": ["The cheapest pair is Ge2–Si (2.41 Å), whose exchange takes −0.02 eV. Since that is below zero, the crystal is lower with some atoms exchanged than in this order.", "The mean distance to the atoms that were nearest to each site goes from 2.43 to 2.40 Å with Si on Ge2's site (3 Ge and 1 Si) and from 2.41 to 2.44 Å with Ge on Si's site (1 Si and 3 Ge).", "The crystal's gap in r²SCAN is 0.56 eV, and the swap leaves no level deep in it, and no free electrons or holes.", "A learned potential (PET-OMat) gave DFT its first guesses, and found no other low minimum by pushing the atoms around this pair, leaving aside any in which it goes back. Also relaxed: Ge1–Si (3.96 Å), 0.01 eV higher.", "The remaining notes are on the crystal's structure and ground state.", "At its size, the gap in r²SCAN is typically 20 to 40% too narrow, by our tests, and can be under half the real one."]}, "run_times": {"this_property": ["The learned potential PET-OMat, relaxations of a supercell with an antisite pair (64 atoms, 2 defect positions): 24 s on 16 vCPUs (Intel Xeon).", "r²SCAN relaxation in a fixed cell, 3 runs (64 atoms, 9 k-points, 4 steps): 33 to 35 s each on 16 vCPUs (AMD EPYC), summing to 1.7 min.", "r²SCAN single point, 6 runs (64 atoms): from 43 s (9 k-points, spin-polarised) to 98 s (32 k-points) on 16 vCPUs (AMD EPYC), summing to 6.5 min.", "r²SCAN single point, 2 runs (4 atoms): 6 s (144 k-points) and 8 s (512 k-points) on 4 vCPUs (AMD EPYC).", "Together these used 2.3 vCPU-hours.", "Its runs, timed or not, include those on the perfect crystal."]}}